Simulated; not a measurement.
{"formula": "La2Mg3Al", "space_group": "R-3m", "property": "orbital make-up of the electronic states", "method": {"name": "r²SCAN, with Löwdin's projections of the states", "program": "our DFT code", "known_error": "In our tests on 61 crystals, our DFT code and VASP agreed within 0.05 eV on a centre and 1 point on a share nine times in ten, but another choice of orbitals often changes a share by 10 to 60% of itself, and typically moves a centre by 0.1 eV, or by 0.3 for an early metal's d and 0.7 for a metal's p."}, "notes": ["Our DFT code projects the states on free atoms' orbitals, made orthogonal by Löwdin's method, and our own script averages over energy, so counts and shares are approximate.", "A shell's centre is the mean energy of the middle 80% of its filled states, over all its element's atoms, and its marks are the means around their 10% and 90% points. Its count includes its share of the bonds, so a formally empty shell has one too.", "Energies are from the Fermi level, and states are counted down to −12 eV, or −17 for La 5d and Al 3p. A shell may have gaps between its marks, so its centre is a mean and needn't be a level. Weight in a distant band can pull a mark far out, and the centre too.", "Densities of states are of both spins, and are converged to about 5%, except beside narrow peaks and in dips. Those at the Fermi level are averaged over about 0.1 eV, so beside a steep edge they take in its tail.", "The rest of the states lies in shells that aren't named, such as most elements' outer s, or in no orbital, as between the atoms. Most metals' empty p shells aren't projected on, so their neighbours' counts and shares take in part of that weight.", "The d shell of La is wide enough to take in part of the neighbours' states, so its weight in the filled states and at the Fermi level can be too high.", "The f shell of La is empty in the free atom, so its count is mixed in from other states, and its weight in the filled states and at the Fermi level depends much on the projection."], "structure": {"cell": {"a": 5.979, "c": 15.38}, "sites": [["La", "6c", 0, 0, 0.3658], ["Mg", "9d", 0.5, 0, 0.5], ["Al", "3a", 0, 0, 0]], "relaxed_in": "r²SCAN", "starting_structure": "a calculated one from the Alexandria database"}, "values": {"filled_shells": {"La 5d": {"electrons_per_atom": 2.7, "centre_eV": -1.27, "lower_mark_eV": -3.6, "upper_mark_eV": -0.2}, "La 4f": {"electrons_per_atom": 0.1, "centre_eV": -0.75, "lower_mark_eV": -2.4, "upper_mark_eV": -0.1}, "Al 3p": {"electrons_per_atom": 2.8, "centre_eV": -1.78, "lower_mark_eV": -4.0, "upper_mark_eV": -0.4}}, "states_at_the_fermi_level_per_eV_per_atom": 0.66, "mean_states_per_eV_per_atom_in_ranges_from_the_fermi_level": {"−1.5 to 0 eV": 0.75, "−0.3 to 0 eV": 0.81, "0 to 0.3 eV": 0.56, "0 to 1.5 eV": 0.84}, "shares_at_the_fermi_level_percent": {"La 5d": 53, "Al 3p": 12, "La 4f": 6, "the rest": 29}, "states_at_the_fermi_level_per_eV_per_atom_of_its_element": {"La 5d": 1.06, "La 4f": 0.11, "Al 3p": 0.48}}, "ground_state": {"method": "r²SCAN", "program": "our DFT code", "energy_above_hull_meV_per_atom": 14, "magnetic_order": "none"}, "notes_on_the_results": {"notes": ["Within 1.5 eV of the Fermi level the density of states, per eV and atom and averaged over about 0.1 eV, is highest (1.39) at the upper end of that range. Within 1.5 eV of the Fermi level it is lowest (0.42) at −1.35 eV."]}, "run_times": {"this_property": ["Our DFT code, r²SCAN single point with density of states (6 atoms, 7×7×7 k-mesh, 14×14×14 k-mesh for the density of states): 12 s on 16 vCPUs (AMD EPYC)."]}}